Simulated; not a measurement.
{"formula": "Sr2BN2I", "space_group": "P2_1/m", "property": "lattice thermal conductivity", "of": {"temperature_K": 600}, "method": {"name": "the phonons' Boltzmann equation with three-phonon, four-phonon and isotope scattering, and wave-like tunnelling between branches, on forces from r²SCAN", "program": "The DFT code, and phono3py 4.13, with our own scripts for the force constants, the four-phonon rates and the isotopes' scattering", "known_error": "In our test of r²SCAN near 300 K on 44 crystals that are bonded in three dimensions, it lay typically 13% above single crystals' measured values and 50% above polycrystals', and one in ten was off by a factor of 2. Our first tests had four-phonon rates from the quartic constants alone. With this record's method, on r²SCAN's or r²SCAN+rVV10's forces from the DFT code, 68 crystals' conductivities near 300 K lay a median of 12% above their measured values, and missed them by a factor of 1.3 on average. Most of those have no molecular ion."}, "notes": ["The conductivity is a mean over directions, for the perfect lattice as it is at 0 K, whether or not that survives to this temperature.", "The force constants were fitted to the forces in 70 randomly displaced supercells, with Born charges found by perturbation theory with r²SCAN.", "The strongest bonds set the cubic forces' share, which says little of a loosely held atom.", "The carriers' medians are weighted by the heat that each mode carries, and that of the free path needn't be the product of the other two. These medians follow whichever modes still carry the heat, so more scattering can raise them.", "The carriers' speed along a direction is only its part that way, and the figures that name no direction are of the mean.", "Branches are counted from the lowest at each wavevector.", "The phonons' mesh has 325 wavevectors, and a listed mode's share of the heat is that of all its equivalent wavevectors together. The modes nearest Γ also stand for the longer waves that the mesh misses, so their shares, and those of the lowest frequencies, depend on the mesh.", "Tunnelling between branches is in the conductivity, and is left out of the shares of the heat and of the medians.", "An element's sites are numbered in the order in which the structure lists them.", "Wavevectors q are in the reciprocal axes of the conventional cell.", "The values leave out spin–orbit coupling.", "The remaining notes are on the crystal's structure and ground state.", "The gap in r²SCAN is typically 20 to 30% too narrow, by our tests."], "values": {"conductivity_W_per_m_K": 1.0, "conductivity_by_axis_W_per_m_K": {"a": 0.7, "b": 1.7, "c": 0.63}, "principal_conductivities_W_per_m_K": [0.61, 0.73, 1.7], "isotopically_pure_conductivity_W_per_m_K": 1.0, "conductivity_in_100_nm_grains_W_per_m_K": 0.89, "conductivity_by_axis_within_one_100_nm_grain_W_per_m_K": {"a": 0.6, "b": 1.5, "c": 0.55}, "frequency_below_which_heat_is_carried_in_100_nm_grains_cm-1": {"50%": 50, "90%": 135}, "percent_of_heat_by_the_lowest_three_branches_in_100_nm_grains": 41, "lattice_thermal_diffusivity_mm2_per_s": 0.64, "isochoric_heat_capacity_MJ_per_m3_K": 1.55, "heat_carriers": {"median_free_path_nm": 5.5, "median_speed_km_per_s": 1.6, "median_lifetime_ps": 3.8, "percent_of_heat_capacity_that_carries_half_the_heat": 2.4}, "heat_carriers_along_the_best_direction": {"median_speed_km_per_s": 1.3, "median_lifetime_ps": 2.9, "percent_of_heat_capacity_that_carries_half_the_heat": 3.7}, "heat_carriers_along_the_worst_direction": {"median_speed_km_per_s": 1.1, "median_lifetime_ps": 6.3, "percent_of_heat_capacity_that_carries_half_the_heat": 0.41}, "frequency_below_which_heat_is_carried_cm-1": {"50%": 44, "90%": 127}, "percent_of_heat_by_frequency_cm-1": {"0 to 20": 20, "20 to 40": 27, "40 to 60": 19, "60 to 80": 11, "80 to 100": 6, "100 to 120": 6, "120 to 140": 4, "140 to 160": 1, "160 to 180": 2, "over 180": 5}, "percent_of_heat_by_branch": {"1": 19, "2": 15, "3": 14, "4": 5, "5": 4, "6": 3, "7 to 72": 40}, "modes_that_carry_the_most_heat": [{"branch": 2, "at": "q = (1/5, 1/13, 0)", "equivalent_wavevectors": 4, "frequency_cm-1": 18, "speed_km_per_s": 1.9, "lifetime_ps": 35, "percent_of_heat": 2.6}, {"branch": 1, "at": "q = (1/5, 0, 0)", "equivalent_wavevectors": 2, "frequency_cm-1": 13, "speed_km_per_s": 2.0, "lifetime_ps": 46, "percent_of_heat": 2.2}, {"branch": 3, "at": "q = (0, 1/13, 1/5)", "equivalent_wavevectors": 4, "frequency_cm-1": 29, "speed_km_per_s": 3.7, "lifetime_ps": 8.0, "percent_of_heat": 2.0}, {"branch": 3, "at": "q = (0, 1/13, 0)", "equivalent_wavevectors": 2, "frequency_cm-1": 26, "speed_km_per_s": 4.1, "lifetime_ps": 9.8, "percent_of_heat": 1.9}, {"branch": 1, "at": "q = (0, 0, 1/5)", "equivalent_wavevectors": 2, "frequency_cm-1": 8, "speed_km_per_s": 1.6, "lifetime_ps": 81, "percent_of_heat": 1.9}, {"branch": 1, "at": "q = (0, 1/13, 0)", "equivalent_wavevectors": 2, "frequency_cm-1": 11, "speed_km_per_s": 1.8, "lifetime_ps": 50, "percent_of_heat": 1.9}, {"branch": 2, "at": "q = (0, 0, 1/5)", "equivalent_wavevectors": 2, "frequency_cm-1": 10, "speed_km_per_s": 1.9, "lifetime_ps": 55, "percent_of_heat": 1.9}, {"branch": 3, "at": "q = (1/5, 0, 0)", "equivalent_wavevectors": 2, "frequency_cm-1": 24, "speed_km_per_s": 3.6, "lifetime_ps": 10, "percent_of_heat": 1.7}], "heat_capacity_weighted_anharmonic_linewidth_percent_of_frequency": 3.9, "that_linewidth_without_four_phonon_scattering_percent": 2.6, "cubic_forces_at_classical_thermal_displacements_percent_of_harmonic": 25, "four_phonon_percent_of_heat_carrying_phonons_scattering": 14, "tunnelling_percent_of_conductivity": 21}, "structure": {"cell": {"a": 10.323, "b": 4.225, "c": 13.294, "beta": 91.24}, "sites": [["Sr", "2e", 0.0756, 0.25, 0.4038], ["Sr", "2e", 0.1944, 0.25, 0.8842], ["Sr", "2e", 0.6044, 0.25, 0.3259], ["Sr", "2e", 0.6483, 0.25, 0.8699], ["B", "2e", 0.1613, 0.25, 0.6474], ["B", "2e", 0.5836, 0.25, 0.1043], ["N", "2e", 0.053, 0.25, 0.5904], ["N", "2e", 0.2694, 0.25, 0.7056], ["N", "2e", 0.4776, 0.25, 0.1606], ["N", "2e", 0.6955, 0.25, 0.0549], ["I", "2e", 0.0792, 0.25, 0.1419], ["I", "2e", 0.6529, 0.25, 0.5966]], "relaxed_in": "r²SCAN", "starting_structure": "a measured one from the Crystallography Open Database"}, "ground_state": {"method": "r²SCAN", "program": "dft", "energy_above_hull_meV_per_atom": 0, "magnetic_order": "none"}, "notes_on_the_results": {"notes": ["The isotopes' scattering is by Tamura's formula, with each atom's density of modes from our own sum over 13,888 wavevectors, in place of phono3py's widths.", "The four-phonon rates are our own sum of the golden rule. Beside the quartic constants, their amplitude has the cubic ones in second order, which cancel much of the quartic term where stiff bonds swing.", "Resonances, which the three-phonon rates already count, are subtracted from the four-phonon ones, and a rate that then falls below zero is set to zero.", "The direction of the lowest principal value lies 28° from c.", "The conductivity would be 19% higher without four-phonon scattering, and 5% lower in the relaxation-time approximation.", "Our own correction for the longest sound waves, which phono3py's mesh samples poorly, gives 9% of the conductivity.", "The grains' walls are taken to scatter every phonon. The conductivity in grains includes 0.21 W/(m K) of tunnelling, which was calculated again with the walls' scattering added to the modes' widths. The values by axis within one grain include tunnelling.", "Tunnelling isn't calculated again for the mean values without four-phonon scattering and with one isotope of each element, but is held at 0.21 W/(m K).", "By the fitted force constants, the lowest optical mode at Γ is 35 cm⁻¹, moving the atoms mostly along b, with 48% of its kinetic energy on Sr (33% on Sr1) and 44% on I (23% on I2 and 20% on I1); and the lowest mode of the waves that double the cell, at q = (0, 0, 1/2), is 18 cm⁻¹, moving the atoms mostly along b, with 52% of its kinetic energy on Sr (20% on Sr2 and 19% on Sr4) and 37% on I (31% on I1). Under 40 cm⁻¹ the fit can be off by tens of cm⁻¹, and can hide a weak instability. A mode can be low because its atoms are heavy, so these shares needn't show which atom is held most loosely.", "A separate calculation of its harmonic spectrum, by frozen waves, found no imaginary mode at its own wavevectors."]}, "run_times": {"this_property": ["Drawing of randomly displaced supercells: 2 s on 4 vCPUs (AMD EPYC).", "r²SCAN single point, 74 runs: from 9 s (72 atoms, 2 k-points) to 56 s (120 atoms, 6 k-points) on 16 vCPUs (AMD EPYC), summing to 23 min.", "r²SCAN DFPT permittivity and Born charges with their ground state (24 atoms, 20 k-points, further k-points of its own for the field's response): 2.0 min on 4 vCPUs (AMD EPYC 9R45).", "phono3py and our own script, phonon Boltzmann transport with three-phonon scattering and randomly sampled four-phonon processes, after a fit of force constants to given forces (24 atoms, 325 three-phonon q-points): 25 min on 16 vCPUs (AMD EPYC).", "Together these used 13 vCPU-hours."]}}